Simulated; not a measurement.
{"formula": "Li2ZnSnSe4", "space_group": "Pc", "property": "an insulator's band gap by Slater's half-occupation idea, a semilocal stand-in for GW", "method": {"name": "the DFT-1/2 method, starting from the crystal as relaxed in r²SCAN", "program": "VASP 6.6.1; Quantum ESPRESSO 7.5 for the free atoms' tabulated potentials", "run_in": "PBEsol-1/2", "in_general": "Ferreira, Marques and Teles's method (2008) adds to PBEsol the change in an atom's potential on losing half an electron, cut off to give the widest gap. It is self-consistent, without spin–orbit coupling. Against Tran and Blaha's measured gaps (2017), ours average 0.3 eV too wide for 32 semiconductors (at worst 1.0), and too narrow for five wide-gap oxides (0.5), seven wide-gap halides (1.0), and copper(I) oxide and halides (0.9). Quantum ESPRESSO's atomic code gives that change in the potential, and VASP the levels. Our own scripts trim the change, add it to the PAW data, choose the shells and radii, and find the band edges.", "caveats": ["Its base functional and its rule for d shells were kept here partly because the alternatives overshot measured gaps further, and this crystal may have been among those compared."]}, "caution": "Some of these results are doubtful; see the notes after them.", "values": {"band_gap_in_PBEsol-1/2_in_eV": 2.44, "excess_of_the_least_direct_gap_over_the_band_gap_in_PBEsol-1/2_in_eV": 0}, "structure": {"cell": {"a": 6.732, "b": 7.068, "c": 10.738, "beta": 128.78}, "sites": [["Li", "2a", 0, 0.1598, 0], ["Li", "2a", 0.2534, 0.335, 0.755], ["Zn", "2a", 0.7475, 0.3249, 0.2509], ["Sn", "2a", 0.4995, 0.1729, 0.5028], ["Se", "2a", 0.1166, 0.1822, 0.4982], ["Se", "2a", 0.382, 0.3277, 0.2515], ["Se", "2a", 0.6275, 0.1673, 0.0086], ["Se", "2a", 0.8689, 0.3455, 0.7507]], "relaxed_in": "r²SCAN", "starting_structure": "a measured one from the Crystallography Open Database"}, "notes_on_the_results": {"notes": ["Band gap in PBEsol-1/2, by VASP, on the structure that r²SCAN gave: 2.44 eV, direct, at Γ.", "In plain PBEsol, the valence top's projection on the atoms' orbitals is 89% Se p. Half an electron was taken from Se 4p.", "The radius was scanned on a coarser k-mesh, where plain PBEsol gives a gap of 1.55 eV. With Se 4p's potential cut off at 1.66, 1.94 and 2.27 Å, the gap is 2.22, 2.42 and 2.37 eV, so 2.03 Å was taken, at the peak of a curve through those.", "With the correction, the projection is 87% Se p at the valence top, and 45% Se p, 34% Sn s and 14% Se s at the conduction bottom. Both edges have much Se p in them. The correction lowers all of a shell's orbitals alike, so the method is unreliable for such a gap.", "Band gap in r²SCAN itself, by our DFT code in the ground state: 2.07 eV, direct, at Γ."], "on_the_method": {"caveats": ["With the correction, the projection is 87% Se p at the valence top, and 45% Se p, 34% Sn s and 14% Se s at the conduction bottom. Both edges have much Se p in them. The correction lowers all of a shell's orbitals alike, so the method is unreliable for such a gap."]}}, "run_times": {"this_calculation": ["VASP, PBEsol-1/2 ground state and band-edge search, with the coarser runs that choose the correction (16 atoms, 36 k-points): 5.2 min on 16 vCPUs (Intel Xeon)."]}}